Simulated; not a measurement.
{"formula": "RbTl2BrF2", "space_group": "P2_1/m", "property": "relaxed structure and formation energy", "method": {"name": "r²SCAN+rVV10", "program": "our DFT code"}, "notes": ["The values with spin–orbit coupling rest on a further run, with no atom moved. All the others leave it out. In our tests on six compounds, our DFT code and VASP differed by 0.01 eV per atom on average in the coupling's effect on the formation energy.", "The hull is built from a list of measured and predicted phases of these elements, in the same method. Most of those were relaxed by a learned potential and then loosely by DFT, which in a few left the potential's cell as it was.", "Without spin–orbit coupling, which lowers free atoms of Tl, Pb, Bi and Po, the cohesive energy is too high.", "A label such as Tl1 counts that element's sites, in the structure's order.", "The formation energy is relative to bcc Rb, hcp Tl, solid Br₂ and F₂ molecules.", "Our list of phases has no other structure of this formula, so none was compared.", "Without spin–orbit coupling, the gap in r²SCAN+rVV10 of a halide of Tl or Pb is typically about 10% too narrow.", "With spin–orbit coupling a gap in r²SCAN+rVV10 is usually too narrow, so it needn't be nearer the real one than the gap without."], "values": {"formation_energy_eV_per_atom": -1.903, "energy_above_hull_meV_per_atom": 18, "cohesive_energy_eV_per_atom": 3.37, "band_gap_eV": 3.36, "gap_is_direct": false, "least_direct_gap_eV": 3.72, "density_g_per_cm3": 6.34, "volume_Å3_per_atom": 26.73, "magnetic_order": "none", "formation_energy_with_spin_orbit_eV_per_atom": -1.85, "band_gap_with_spin_orbit_eV": 3.19, "least_direct_gap_with_spin_orbit_eV": 3.43, "dimensions_of_bonding": 3, "is_polar": false, "nearest_neighbours_Å": {"Tl–F": 2.38, "Rb–F": 2.72, "Tl–Br": 3.08}, "neighbours": {"Rb": "4 F (2 at 2.72 and 2 at 2.79 Å), 3 Br (1 at 3.48 and 2 at 3.68 Å) and 1 Tl at 3.59 Å", "Tl1": "2 F at 2.39 Å (85° apart) and 1 Br at 3.08 Å [TlF₂Br trigonal pyramid]", "Tl2": "2 F at 2.38 Å (78° apart) and 1 Br at 3.45 Å [TlF₂Br, with angles of 78 and 90°; 2 more Br at 3.83 Å]", "Br": "2 Tl at 3.08 and 3.45 Å and 3 Rb (1 at 3.48 and 2 at 3.68 Å)", "F": "2 Tl at 2.38 and 2.39 Å (120° apart) and 2 Rb at 2.72 and 2.79 Å"}, "shortest_distances_of_other_pairs_Å": {"Tl–Tl": 3.45}, "lowest_mixture_of_other_formulas": [{"formula": "TlF", "space_group": "Pbcm", "share_of_atoms": 0.667, "formation_energy_eV_per_atom": -1.889, "structure_is_from": "the Materials Project"}, {"formula": "RbBr", "space_group": "Pm-3m", "share_of_atoms": 0.333, "formation_energy_eV_per_atom": -1.985, "structure_is_from": "the Materials Project"}], "energy_above_that_mixture_meV_per_atom": 18}, "structure": {"cell": {"a": 7.223, "b": 6.221, "c": 7.411, "beta": 105.56}, "sites": [["Rb", "2e", 0.1776, 0.25, 0.4536], ["Tl", "2e", 0.0786, 0.25, 0.9522], ["Tl", "2e", 0.5949, 0.25, 0.162], ["Br", "2e", 0.656, 0.25, 0.7163], ["F", "4f", 0.1409, 0.509, 0.7376]], "relaxed_in": "r²SCAN+rVV10", "before_relaxation": {"source": "a calculated one from the Alexandria database", "space_group": "P2_1/m", "cell": {"a": 7.582, "b": 6.521, "c": 7.886, "beta": 107.78}, "sites": [["Rb", "2e", 0.1773, 0.25, 0.4603], ["Tl", "2e", 0.0817, 0.25, 0.9382], ["Tl", "2e", 0.6148, 0.25, 0.1578], ["Br", "2e", 0.6526, 0.25, 0.7504], ["F", "4f", 0.1306, 0.5058, 0.7304]]}}, "notes_on_the_results": {"notes": ["DFT reaches this structure both by itself and after a learned potential has taken the relaxation's first steps. No distortion of lower symmetry was looked for, except any that an order of spins or orbitals brings, so the crystal may be unstable against one.", "Through its 1 Br and 2 F, each Tl shares corners with 3 Tl (Tl–F/Br–Tl 80 to 120°). That count leaves out Rb.", "The RbBr in the mixture lies 3 meV per atom below its usual form, which is in space group Fm-3m (COD 9009737).", "No moments survive from a start with parallel spins.", "The band gap is indirect, from the zone-boundary point k = (0.5, 0, −0.5) to a point near k = (0, 0.21, 0.5). The least direct gap lies at the zone-boundary point k = (0.5, 0, −0.5). Here k is in the reciprocal axes of the conventional cell."], "on_the_method": {"known_error": "On compounds with a large volume per atom in our tests, it missed measured formation enthalpies by 0.06 eV per atom and volumes by 1.7% on average. Its competing phases and elements may have used any of our builds. Put on one zero, their energies agreed within 0.13 meV per atom in nine of ten, but about one magnetic run in fifty ended in another state."}}, "run_times": {"relaxation_and_ground_state": ["The learned potential PET-MAD, first guess at the structure, which DFT may not use (12 atoms): 19 s on 4 vCPUs (AMD EPYC).", "Our DFT code, r²SCAN+rVV10 single point, 3 runs (12 atoms): from 13 s (24 k-points) to 18 s (30 k-points, spin-polarised) on 4 vCPUs (Intel Xeon), summing to 48 s.", "Our DFT code, r²SCAN+rVV10 single point (12 atoms, 120 k-points): 7 s on 16 vCPUs (Intel Xeon).", "Our DFT code, r²SCAN+rVV10 relaxation, 3 runs (12 atoms): from 6 s (24 k-points, 2 steps) to 12 s (30 k-points, 7 steps) on 16 vCPUs, summing to 29 s.", "Our DFT code, r²SCAN+rVV10 single point with band energies, 2 runs (12 atoms, 30 k-points): 6 s (bands at 92 k-points) and 7 s (bands at 40 k-points) on 16 vCPUs.", "Our DFT code, r²SCAN+rVV10 single point with band energies (12 atoms, 30 k-points, bands at 8 k-points): 5 s on 4 vCPUs (AMD EPYC).", "Our DFT code, r²SCAN+rVV10+SOC single point with band energies, 2 runs (12 atoms, 24 k-points): 11 s (bands at 15 k-points) and 12 s (with a search for the band edges over many further k-points) on 16 vCPUs (Intel Xeon).", "Together these used 24 vCPU-minutes."]}}